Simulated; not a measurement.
{"material": "amorphous SiO₂/largely crystalline HfO₂ with an oxide layer of 75% Na and 25% Li", "family": "dipole layers between amorphous silica and largely crystalline hafnia", "design": {"dopant": "Li", "codopant": "Na", "share": 75}, "added_cations_1e14_per_cm2": {"Li": 1.81, "Na": 5.44}, "method": "Learned potentials made this structure. NEP89 quenched the two films, and PET-MAD relaxed them, and then, with every mass set to 25 u, melted the middle of the stack at 5000 K, held it at 3200 K for 4.5 ps, cooled it to 1400 K in 9 ps and then to 100 K, and relaxed it. r²SCAN at 500 eV (PAW, Γ point, dipole correction) then relaxed it for up to 12 steps, towards 0.12 eV/Å. Atoms tagged 0 stayed where the potentials put them, and those tagged 2 moved as one body. The undoped stacks' and crystalline oxides' values were calculated beforehand in the DFT code, with the same PAW files. A threshold shift is the vacuum step of a blank, which is the same stack with a layer of HfO₂, less this stack's.", "check_against_measurements": "This method missed its check: for six elements, differences between mean shifts were 0.32 V off, where 0.25 was allowed and predicting no change gives 0.44. That supports a large change's direction, and not its size. The other quantities are unchecked. No measured shift was compared for Li. No measured shift was compared for Na.", "limits": "There is no silicon channel, gate metal or fixed charge, and the layer was put at the interface by hand. The potentials have no explicit long-range electrostatics. PET-MAD's energies favour large dipoles more than r²SCAN's do, so it probably exaggerates differences between layers. The slab's free faces can set its gap. The melt's height is fixed by an assumed volume for each oxide, which the added thickness mostly repeats.", "note": "This is one small glass. Its step scatters from glass to glass by 0.6 to 1.2 V, depending on the layer, so only the mean of many is a prediction. A state's shares are as the DFT code divides it among the atoms, and another division would give other shares.", "zero_of_the_shifts": "The blank only adds HfO₂ to HfO₂, which should shift nothing, yet its vacuum step lies 0.26 ± 0.05 V from that of the stack with no layer, for an unknown cause. So the zero of these shifts is unsure by about that much, and those from the blank were mostly more negative than the measured ones.", "threshold_shift_of_all_cells_V": {"mean": -1.454, "standard_error": 0.088, "cells": 125, "mean_from_the_stack_with_no_layer": -1.189}, "r2SCAN": {"vacuum_step_hafnia_less_silica_eV": -0.029, "slab_gap_eV": 4.142, "highest_filled_state_shares": {"O": 0.93, "Si": 0.0, "Hf": 0.06, "Na": 0.01, "Li": 0.0}, "lowest_empty_state_shares": {"O": 0.68, "Si": 0.21, "Hf": 0.04, "Na": 0.07, "Li": 0.01}, "threshold_shift_V": -1.877, "largest_force_left_eV_per_angstrom": 0.06, "dopants": {"Li": {"effective_coordination_number": 3.32, "oxygen_bond_angstrom": 1.941, "share_of_its_oxygens_on_Si": 0.0, "share_of_its_oxygens_on_Hf": 1.0}, "Na": {"effective_coordination_number": 3.54, "oxygen_bond_angstrom": 2.334, "share_of_its_oxygens_on_Si": 0.39, "share_of_its_oxygens_on_Hf": 0.72}}, "Si_O_Si_bridges": 45, "oxygens_on_one_Si": 6, "O_O_bonds": 0}, "structure_from_the_learned_potentials": {"cell_angstrom": [10.5, 10.5, 28.0], "elements": "O O O O O Si O Si O O O O Si O Si O Si O Si O O O O Si O Si Si Si O Si O O O Si O Si Si O Si Si O O Si O O Si O Si O O O O O O O Si Si O O O O Si O O O O O O Si O O Si O Hf O O O O Hf Hf O O Hf O O Hf O O Hf O Hf O O O O O Hf O Hf O O O O O O O Hf O O O Hf Hf Hf O O Hf O Hf Hf O O O Hf Hf Hf O O O O O O Hf Hf Hf O O Hf O O O O O O Hf Na Li O Na Na O Na Na O Li Na O", "tags": "000101110101011001100000000101101110000000101101110011000101111110111101122221211211221121212222121122221221211221121212221111222112111211111212111111111111", "positions_angstrom": [[1.98, 3.914, 7.959], [7.871, 2.614, 8.077], [5.545, 5.747, 6.581], [4.018, 7.478, 9.194], [4.013, 0.08, 6.001], [0.69, 1.405, 11.77], [3.652, 5.232, 10.328], [0.635, 6.135, 11.186], [9.98, 6.447, 5.199], [8.309, 2.211, 13.083], [4.756, 4.007, 8.349], [4.531, 0.881, 12.045], [0.583, 4.335, 8.689], [5.975, 8.652, 10.568], [3.179, 10.45, 12.234], [0.914, 9.46, 8.939], [7.845, 2.907, 6.462], [0.132, 2.912, 12.035], [1.963, 0.062, 9.525], [8.814, 4.104, 5.941], [8.344, 1.584, 5.627], [6.611, 7.559, 8.258], [1.002, 4.284, 5.546], [5.262, 9.753, 6.617], [1.362, 9.98, 6.425], [8.335, 0.04, 6.149], [10.143, 5.045, 6.04], [8.429, 0.992, 11.967], [5.351, 8.254, 5.994], [8.306, 5.554, 11.188], [9.961, 0.409, 12.135], [2.798, 0.661, 8.253], [0.842, 5.707, 12.714], [5.897, 7.624, 11.893], [1.973, 0.98, 12.665], [9.176, 7.733, 5.838], [5.084, 4.227, 6.779], [10.095, 8.07, 7.134], [2.203, 3.553, 6.371], [0.196, 9.522, 7.49], [6.27, 3.27, 6.211], [4.989, 9.603, 8.204], [4.416, 2.511, 11.917], [9.394, 0.018, 7.404], [8.376, 1.77, 10.474], [4.308, 3.843, 9.904], [2.123, 1.965, 6.066], [3.39, 6.79, 10.526], [7.308, 10.442, 12.117], [5.544, 3.274, 10.912], [6.756, 10.362, 6.488], [8.835, 9.25, 5.22], [1.841, 7.17, 10.8], [3.279, 9.323, 13.349], [10.26, 2.956, 8.862], [2.582, 0.539, 6.653], [6.294, 7.138, 6.711], [2.899, 9.914, 10.693], [7.734, 7.048, 6.03], [4.3, 7.22, 11.789], [8.596, 4.724, 12.558], [9.424, 3.386, 13.036], [9.988, 3.708, 14.482], [9.569, 6.585, 10.979], [1.085, 1.209, 10.224], [10.331, 5.324, 7.642], [3.296, 2.77, 10.683], [0.853, 4.942, 10.125], [8.714, 2.945, 9.413], [4.093, 2.79, 16.767], [3.7, 4.014, 5.963], [5.407, 8.298, 9.091], [8.862, 2.364, 19.213], [1.929, 7.373, 21.273], [5.426, 0.69, 22.801], [0.178, 1.004, 20.974], [5.425, 3.497, 22.739], [1.783, 7.19, 15.11], [8.93, 2.123, 21.268], [7.139, 3.444, 18.687], [6.651, 10.314, 17.659], [1.926, 0.69, 22.796], [5.396, 6.366, 17.437], [1.721, 10.296, 18.138], [5.43, 8.75, 22.747], [5.43, 7.374, 21.277], [4.017, 5.798, 14.005], [3.459, 5.43, 17.76], [3.68, 10.039, 22.372], [4.016, 7.629, 16.418], [0.18, 10.041, 22.37], [6.945, 6.413, 11.464], [3.678, 1.005, 20.981], [8.929, 5.938, 22.798], [5.424, 5.937, 22.8], [7.183, 8.782, 20.796], [3.844, 3.583, 18.574], [0.178, 6.257, 20.978], [8.597, 0.883, 17.162], [8.66, 4.679, 18.049], [1.927, 5.937, 22.794], [3.678, 6.257, 20.978], [1.925, 3.498, 22.733], [7.178, 6.258, 20.985], [8.837, 10.423, 15.569], [3.672, 3.527, 20.783], [0.176, 4.786, 22.363], [5.538, 7.711, 19.052], [0.178, 8.778, 20.792], [4.342, 3.075, 13.405], [4.082, 4.11, 15.11], [3.674, 4.787, 22.364], [5.427, 2.123, 21.272], [7.213, 2.393, 16.991], [5.672, 4.83, 18.713], [7.18, 10.04, 22.376], [5.393, 2.288, 19.144], [1.927, 2.122, 21.265], [7.282, 8.766, 18.651], [1.932, 8.748, 22.742], [8.927, 3.499, 22.737], [0.173, 3.528, 20.78], [0.628, 5.397, 14.64], [3.685, 7.606, 14.391], [0.388, 9.106, 18.737], [0.202, 7.938, 17.095], [7.176, 3.531, 20.785], [7.179, 1.008, 20.987], [8.93, 8.75, 22.75], [10.335, 2.127, 17.15], [5.772, 5.095, 15.879], [7.177, 4.788, 22.369], [10.492, 3.502, 18.503], [2.031, 6.756, 17.232], [7.284, 7.295, 17.096], [8.933, 0.691, 22.798], [9.228, 6.492, 17.331], [1.934, 2.825, 18.926], [8.964, 7.494, 19.148], [9.38, 6.219, 15.345], [2.157, 4.439, 15.409], [3.687, 8.781, 20.791], [8.293, 4.439, 9.988], [8.93, 7.376, 21.278], [3.763, 9.409, 18.686], [5.596, 1.421, 17.364], [1.903, 7.581, 19.052], [7.228, 6.5, 14.539], [7.891, 3.805, 15.475], [5.982, 8.02, 13.442], [6.162, 0.496, 10.284], [0.086, 9.149, 15.084], [9.078, 10.012, 18.581], [1.638, 1.456, 17.451], [7.08, 9.93, 14.246], [0.571, 5.33, 17.522]]}, "structure_after_r2SCAN": {"cell_angstrom": [10.5, 10.5, 28.0], "elements": "O O O O O Si O Si O O O O Si O Si O Si O Si O O O O Si O Si Si Si O Si O O O Si O Si Si O Si Si O O Si O O Si O Si O O O O O O O Si Si O O O O Si O O O O O O Si O O Si O Hf O O O O Hf Hf O O Hf O O Hf O O Hf O Hf O O O O O Hf O Hf O O O O O O O Hf O O O Hf Hf Hf O O Hf O Hf Hf O O O Hf Hf Hf O O O O O O Hf Hf Hf O O Hf O O O O O O Hf Na Li O Na Na O Na Na O Li Na O", "tags": "000101110101011001100000000101101110000000101101110011000101111110111101122221211211221121212222121122221221211221121212221111222112111211111212111111111111", "positions_angstrom": [[1.98, 3.914, 7.959], [7.871, 2.614, 8.077], [5.545, 5.747, 6.581], [4.093, 7.498, 9.218], [4.013, 0.08, 6.001], [0.812, 1.476, 11.748], [3.906, 5.281, 10.431], [0.777, 6.125, 11.192], [9.98, 6.447, 5.199], [8.493, 2.31, 13.101], [4.756, 4.007, 8.349], [4.643, 0.847, 11.91], [0.583, 4.335, 8.689], [6.12, 8.75, 10.515], [3.27, 10.48, 12.17], [0.914, 9.46, 8.939], [7.845, 2.907, 6.462], [0.276, 2.985, 11.995], [1.975, 0.057, 9.519], [8.814, 4.104, 5.941], [8.344, 1.584, 5.627], [6.611, 7.559, 8.258], [1.002, 4.284, 5.546], [5.262, 9.753, 6.617], [1.362, 9.98, 6.425], [8.335, 0.04, 6.149], [10.143, 5.045, 6.04], [8.558, 1.071, 12.019], [5.351, 8.254, 5.994], [8.448, 5.606, 11.178], [10.087, 0.479, 12.105], [2.798, 0.661, 8.253], [1.03, 5.66, 12.686], [6.091, 7.739, 11.84], [2.108, 1.043, 12.621], [9.176, 7.733, 5.838], [5.084, 4.227, 6.779], [10.095, 8.07, 7.134], [2.203, 3.553, 6.371], [0.196, 9.522, 7.49], [6.27, 3.27, 6.211], [4.989, 9.603, 8.204], [4.615, 2.478, 11.858], [9.394, 0.018, 7.404], [8.427, 1.813, 10.499], [4.418, 3.861, 9.923], [2.123, 1.965, 6.066], [3.533, 6.819, 10.575], [7.438, 10.522, 12.21], [5.702, 3.182, 10.771], [6.756, 10.362, 6.488], [8.835, 9.25, 5.22], [1.981, 7.165, 10.815], [3.384, 9.378, 13.298], [10.26, 2.956, 8.862], [2.582, 0.539, 6.653], [6.294, 7.138, 6.711], [2.916, 9.896, 10.666], [7.734, 7.048, 6.03], [4.472, 7.376, 11.777], [8.736, 4.788, 12.55], [9.617, 3.479, 13.037], [10.221, 3.815, 14.458], [9.722, 6.62, 10.977], [1.167, 1.257, 10.196], [10.331, 5.324, 7.642], [3.397, 2.851, 10.754], [0.947, 4.959, 10.092], [8.721, 2.972, 9.418], [4.684, 2.952, 16.594], [3.7, 4.014, 5.963], [5.456, 8.338, 9.095], [9.466, 2.64, 18.951], [2.533, 7.69, 21.017], [6.031, 1.007, 22.545], [0.783, 1.32, 20.718], [6.03, 3.814, 22.483], [2.239, 7.158, 14.93], [9.534, 2.44, 21.012], [7.739, 3.71, 18.45], [7.212, 10.55, 17.306], [2.531, 1.007, 22.54], [5.923, 6.624, 17.196], [2.296, 10.577, 17.873], [6.034, 9.067, 22.491], [6.034, 7.691, 21.021], [4.371, 5.842, 13.802], [3.98, 5.622, 17.456], [4.284, 10.356, 22.116], [4.47, 7.862, 16.196], [0.785, 10.358, 22.114], [7.108, 6.51, 11.423], [4.282, 1.321, 20.725], [9.533, 6.255, 22.542], [6.028, 6.253, 22.544], [7.787, 9.099, 20.54], [4.439, 3.83, 18.353], [0.783, 6.573, 20.723], [9.204, 1.161, 16.845], [9.255, 4.962, 17.838], [2.531, 6.254, 22.538], [4.282, 6.574, 20.722], [2.529, 3.814, 22.477], [7.782, 6.575, 20.729], [9.405, 10.633, 15.294], [4.276, 3.844, 20.527], [0.78, 5.103, 22.107], [6.11, 8.001, 18.792], [0.782, 9.094, 20.536], [4.763, 3.025, 13.333], [4.53, 4.209, 14.934], [4.279, 5.104, 22.109], [6.032, 2.44, 21.016], [7.803, 2.666, 16.748], [6.247, 5.098, 18.441], [7.784, 10.357, 22.121], [6.013, 2.559, 18.905], [2.532, 2.439, 21.009], [7.844, 9.056, 18.381], [2.536, 9.065, 22.486], [9.532, 3.816, 22.481], [0.778, 3.845, 20.524], [1.05, 5.385, 14.648], [4.099, 7.672, 14.186], [0.956, 9.407, 18.481], [0.77, 8.197, 16.858], [7.781, 3.848, 20.53], [7.783, 1.325, 20.731], [9.534, 9.066, 22.494], [10.95, 2.368, 16.895], [6.241, 5.392, 15.626], [7.781, 5.105, 22.114], [11.086, 3.743, 18.231], [2.583, 7.03, 17.022], [7.822, 7.566, 16.836], [9.538, 1.008, 22.542], [9.767, 6.769, 17.104], [2.522, 3.101, 18.684], [9.532, 7.808, 18.888], [9.829, 6.442, 15.146], [2.594, 4.253, 15.123], [4.292, 9.098, 20.535], [8.364, 4.491, 9.975], [9.534, 7.693, 21.022], [4.331, 9.674, 18.402], [6.189, 1.684, 17.132], [2.464, 7.861, 18.826], [7.731, 6.829, 14.392], [8.19, 4.252, 15.331], [6.192, 8.164, 13.38], [6.362, 0.551, 10.305], [0.551, 9.196, 14.752], [9.647, 10.31, 18.286], [2.282, 1.741, 17.127], [7.352, 10.101, 14.418], [1.123, 5.541, 17.091]]}, "run_times": ["melt and quench of 2 cells with the learned potential PET-MAD, 64 runs (156 atoms): 2,071 to 7,393 s each on 4 vCPUs (AMD EPYC, Intel Xeon).", "r²SCAN relaxation, 126 runs (156 atoms): 105 to 1,042 s each on 16 vCPUs (AMD EPYC, Intel Xeon).", "HSE06 single point, 4 runs (156 atoms): 309 to 415 s each on 16 vCPUs (AMD EPYC)."]}